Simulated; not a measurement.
{"formula": "Y2SiO5", "space_group": "C2/c", "property": "band gap under pressure", "method": {"name": "r²SCAN, from cells of slightly less and more volume with the shape and atoms relaxed, at 0 K", "program": "dft", "known_error": "In our tests of r²SCAN on nine mostly stiff crystals without moments, the gap's dE/d ln V was on average 1.0 eV from the measured one and its dE/dP 7 meV per GPa, though a soft crystal's error per GPa can be many times that."}, "notes": ["The remaining notes are on the crystal's structure and ground state.", "The gap in r²SCAN is typically 20 to 30% too narrow, by our tests."], "structure": {"cell": {"a": 14.434, "b": 6.736, "c": 10.424, "beta": 122.21}, "sites": [["Y", "8f", 0.0366, 0.2446, 0.4652], ["Y", "8f", 0.1415, 0.1237, 0.8351], ["Si", "8f", 0.1814, 0.4094, 0.3076], ["O", "8f", 0.0179, 0.0955, 0.8976], ["O", "8f", 0.0896, 0.4984, 0.1419], ["O", "8f", 0.1191, 0.2131, 0.3203], ["O", "8f", 0.2037, 0.1465, 0.6752], ["O", "8f", 0.2005, 0.4322, 0.9375]], "relaxed_in": "r²SCAN", "starting_structure": "a measured one from the Crystallography Open Database"}, "values": {"gap_slope_with_pressure_meV_per_GPa": 55.5, "gap_slope_with_log_volume_eV": -5.36, "least_direct_gap_slope_with_log_volume_eV": -5.46, "hydrostatic_bulk_modulus_GPa": 96.5}, "measured": ["Measured: bulk modulus 108 GPa (X2, ceramic).", "Measured: bulk modulus 108 GPa (polycrystal, impulse excitation)."], "ground_state": {"method": "r²SCAN", "program": "dft", "energy_above_hull_meV_per_atom": 0, "band_gap_eV": 5.46, "magnetic_order": "none"}, "notes_on_the_results": {"notes": ["With 2% less and more volume (steps of 0.02 in ln V), and the shape and atoms relaxed, the pressure changes by +1.86 and −2.00 GPa, which is a bulk modulus of 96.5 GPa. Each 1% of volume changes a by 0.18%, b by 0.43% and c by 0.37%, and the angles too.", "The r²SCAN gap changes by +109 meV when squeezed and by −105 meV when stretched, so dE/d ln V is −5.36 eV and dE/dP is 55.5 meV per GPa.", "The least direct gap changes by +113 meV when squeezed and by −105 meV when stretched, so its dE/d ln V is −5.46 eV and its dE/dP is 56.6 meV per GPa."]}, "run_times": {"this_property": ["r²SCAN relaxation in a fixed cell, 9 runs (32 atoms, 108 k-points): from 47 s (5 steps) to 2.7 min (8 steps) on 16 vCPUs, summing to 11 min.", "r²SCAN single point with band energies, 3 runs (32 atoms, 30 k-points, bands at 28 k-points): 8 to 10 s each on 16 vCPUs (AMD EPYC), summing to 27 s.", "Together these used 3.0 vCPU-hours."]}}